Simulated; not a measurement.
{"formula": "Cs2As2OF10", "space_group": "P2_1/m", "property": "electric field gradients and quadrupole couplings", "method": {"name": "r²SCAN", "program": "dft", "known_error": "In our tests on 74 crystals, 83 quadrupole couplings of various elements lay typically 10% from the measured ones, and within 25% four times in five, though small ones can be far off."}, "notes": ["The gradients are for atoms at rest. Vzz is the tensor's principal value of largest size. A coupling is the size of eQVzz/h, for the isotope's tabulated quadrupole moment Q (Stone, IAEA, INDC(NDS)-0833, 2021). A site's number counts its element's sites in the structure's order.", "The remaining notes are on the crystal's structure and ground state.", "The gap of a halide in r²SCAN is typically 25 to 35% too narrow, by our tests."], "caution": "Some of these results are doubtful; see the notes after them.", "values": {"sites": {"Cs": {"Vzz_1e21_V_per_m2": 2.6, "asymmetry": 0.66, "isotope": "133Cs", "quadrupole_coupling_size_MHz": 0.216, "highest_NQR_line_MHz": 0.044}, "As1": {"Vzz_1e21_V_per_m2": -4.43, "asymmetry": 0.94, "Vzz_axis": "along its bonds to F and O", "isotope": "75As", "quadrupole_coupling_size_MHz": 33.3, "highest_NQR_line_MHz": 19.0}, "As2": {"Vzz_1e21_V_per_m2": -3.63, "asymmetry": 0.09, "Vzz_axis": "along its bonds to F and O", "isotope": "75As", "quadrupole_coupling_size_MHz": 27.3, "highest_NQR_line_MHz": 13.7}, "O": {"Vzz_1e21_V_per_m2": 16.0, "asymmetry": 0.6, "isotope": "17O", "quadrupole_coupling_size_MHz": 9.92, "highest_NQR_line_MHz": 2.8}, "F1": {"Vzz_1e21_V_per_m2": 19.4, "asymmetry": 0.1}, "F2": {"Vzz_1e21_V_per_m2": 19.1, "asymmetry": 0.05}, "F3": {"Vzz_1e21_V_per_m2": 19.1, "asymmetry": 0.02}, "F4": {"Vzz_1e21_V_per_m2": 19.3, "asymmetry": 0.09}, "F5": {"Vzz_1e21_V_per_m2": 18.1, "asymmetry": 0.05}, "F6": {"Vzz_1e21_V_per_m2": 19.2, "asymmetry": 0.04}, "F7": {"Vzz_1e21_V_per_m2": 19.3, "asymmetry": 0.03}}}, "structure": {"cell": {"a": 5.596, "b": 10.686, "c": 9.134, "beta": 104.79}, "sites": [["Cs", "4f", 0.1812, 0.0138, 0.2536], ["As", "2e", 0.2747, 0.25, 0.6147], ["As", "2e", 0.4885, 0.25, 0.981], ["O", "2e", 0.5037, 0.25, 0.7888], ["F", "2e", 0.0215, 0.25, 0.6923], ["F", "2e", 0.0658, 0.25, 0.4344], ["F", "2e", 0.4872, 0.25, 0.173], ["F", "2e", 0.5115, 0.25, 0.5226], ["F", "4f", 0.2664, 0.0846, 0.6079], ["F", "4f", 0.2623, 0.133, 0.9528], ["F", "4f", 0.2809, 0.6352, 0.9778]], "relaxed_in": "r²SCAN", "starting_structure": "a calculated one from the Materials Project"}, "ground_state": {"method": "r²SCAN", "program": "dft", "energy_above_hull_meV_per_atom": 3, "magnetic_order": "none"}, "notes_on_the_results": {"notes": ["By Löwdin's projections, As1's p orbital along the axis of Vzz holds 0.61 electrons, and the two across it 0.57 each on average; As2's p orbital along the axis of Vzz holds 0.61 electrons, and the two across it 0.57 each on average. These counts move charge from anions to cations, so they compare only between sites with like neighbours, and to about 0.03 electron. In our tests an imbalance of under 0.2 electron followed the gradient poorly.", "Where the asymmetry is near 1, Vzz's sign and axis say little."]}, "run_times": {"this_property": ["r²SCAN single point with electric field gradients (30 atoms, 84 k-points): 16 s on 16 vCPUs (AMD EPYC).", "r²SCAN single point (30 atoms, 84 k-points): 18 s on 16 vCPUs (AMD EPYC).", "Together these used 9.1 vCPU-minutes."]}}